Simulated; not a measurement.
{"formula": "Nd3Pt7Sb4", "space_group": "C2/m", "property": "surface energy and work function", "of": {"face": "(0 0 1)", "terminations": ["half a plane of Pt, with Pt at 0.98 Å and NdPt at 1.34 Å beneath it as cut", "half a plane of Pt, with Sb at 1.04 Å beneath it as cut"]}, "method": {"name": "r²SCAN on a slab", "program": "our DFT code", "known_error": "In our r²SCAN tests, work functions were 0.2 eV too low on average and up to 0.7 (37 faces of 16 crystals), and five elements' mean surface energies within 21% of measurement; compounds' are untested."}, "notes": ["The surface stress is rough: in our test on one face of a metal, it went from 0.8 to 1.9 N/m with the mesh and the thickness.", "The cut leaves half of one plane on each side, and a face that ends in a whole plane can have very different values.", "The cut breaks 11.1 Nd–Sb (3.28 to 3.57 Å), 9.8 Nd–Pt (3.15 to 3.30 Å), 9.8 Pt–Sb (2.59 to 2.95 Å) and 4.2 Pt–Pt (2.82 to 2.83 Å) bonds per nm², for the two new faces together.", "The slab's two sides differ, so its energy and stress are their means, and any pair of numbers is in the order of the terminations.", "The slab is bare and stoichiometric. A learned potential (PET-OMat) chose its cut and starting positions, from which r²SCAN relaxed it, with its middle held. A reconstruction may have been missed, and no other thickness was tried.", "The values leave out spin–orbit coupling.", "The remaining notes are on the crystal's structure and ground state.", "Nd is calculated as trivalent, with its 4f electrons held in the core, so their moment and levels are left out. Its PAW file is pslibrary's, regenerated with an added f projector that was set by agreement with VASP.", "The ground state's values with spin–orbit coupling are our DFT code's without it, plus the changes that VASP finds in r²SCAN, since our DFT code can't add it with our PAW files that hold 4f electrons in the core."], "caution": "Some of these results are doubtful; see the notes after them.", "structure": {"cell": {"a": 16.662, "b": 4.308, "c": 10.453, "beta": 128.74}, "sites": [["Nd", "2a", 0, 0, 0], ["Nd", "4i", 0.3285, 0, 0.3162], ["Pt", "2c", 0, 0, 0.5], ["Pt", "4i", 0.1233, 0, 0.8466], ["Pt", "4i", 0.3288, 0, 0.7264], ["Pt", "4i", 0.4848, 0, 0.6798], ["Sb", "4i", 0.1379, 0, 0.4075], ["Sb", "4i", 0.3278, 0, 0.9736]], "relaxed_in": "r²SCAN", "starting_structure": "a measured one from the Crystallography Open Database", "slab": {"atoms": 56, "thickness_A": 16.3, "surface_cell": {"a": 8.6, "b": 8.62, "gamma": 75.5}}}, "values": {"mean_surface_energy_J_per_m2": 1.16, "work_function_eV": [4.01, 4.19], "mean_tensile_surface_stress_averaged_over_directions_N_per_m": 1.1, "outer_atoms_move_out_from_slab_middle_A": [{"Pt": -0.23}, {"Pt": -0.98}]}, "ground_state": {"method": "r²SCAN", "program": "our DFT code", "energy_above_hull_meV_per_atom": 19, "magnetic_order_without_4f_moments": "none"}, "notes_on_the_results": {"notes": ["Relaxing forms new Nd–Pt bonds of 2.85 Å in place of severed ones.", "It moves Pt atoms by up to 1.1 Å, so the values are of a face that has rearranged, and may no longer end as it was cut.", "Another cut of this face gives 1.08 J/m², as the mean of its two sides."]}, "run_times": {"this_property": ["The learned potential PET-OMat, first guess at the structure, which DFT may not use (14 atoms): 10 s on 4 vCPUs (AMD EPYC).", "The learned potential PET-OMat, screening and relaxations of candidate slabs, 3 runs (at most 112 atoms): from 37 s (1 face) to 8.2 min (15 faces) on 16 vCPUs, summing to 9.9 min.", "Our DFT code, r²SCAN relaxation in a fixed cell, 4 runs (cell with vacuum): from 59 s (28 atoms, 36 k-points, 6 steps) to 7.2 min (56 atoms, 25 k-points, 6 steps) on 16 vCPUs (Intel Xeon), summing to 16 min.", "Our DFT code, r²SCAN single point, 8 runs: from 96 s (28 atoms, 78 k-points, cell with vacuum) to 11 min (56 atoms, 49 k-points, cell with vacuum) on 16 vCPUs (Intel Xeon), summing to 32 min.", "Together these used 15 vCPU-hours.", "These runs were for 4 cuts of its faces together."]}}